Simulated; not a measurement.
{"formula": "Mn3O4", "space_group": "I4_1/amd", "property": "the elastic constants, and the bulk, shear and Young's moduli", "method": {"name": "small strains, starting from the crystal as relaxed in LAK", "program": "VASP 6.6.1", "run_in": "LAK", "as_run": ["VASP strained the relaxed crystal, in LAK."], "by_quantity": ["bulk modulus: LAK, Hill's mean"], "in_general": "The cell is strained slightly along each independent direction, its atoms are relaxed, and the elastic constants are read from the stresses, in the ground state's own method and magnetic order. The moduli are Hill's means for a dense polycrystal at 0 K. They say how a perfect crystal gives at first, and nothing of when it yields or breaks. Our DFT code, VASP or ABINIT gives the forces and stresses, and our own scripts fit the constants to them. Outside our DFT code they also relax the atoms, and they correct VASP's stress for its cutoff."}, "notes": ["VASP strained the relaxed crystal, in LAK."], "values": {"bulk_modulus_in_GPa": 139, "shear_modulus_in_GPa": 55, "Young's_modulus_in_GPa": 145}, "structure": {"origin_choice": 2, "cell": {"a": 5.814, "c": 9.53}, "sites": [["Mn", "4a", 0, 0.75, 0.125], ["Mn", "8d", 0, 0, 0.5], ["O", "16h", 0, 0.0284, 0.2562]], "relaxed_in": "LAK", "starting_structure": "a measured one from the Crystallography Open Database"}, "notes_on_the_results": {"notes": ["Elastic constants in GPa (atoms relaxed under strains of about 1%, x along a and y in the plane of a and b, averaged over magnetic domains): C₁₁ = 280, C₁₂ = 85.1, C₁₃ = 101, C₃₃ = 159, C₄₄ = 58.8, C₆₆ = 31.3.", "A polycrystal, by Hill's mean: bulk modulus 139 GPa, shear modulus 54.6 GPa, Young's modulus 145 GPa, Poisson's ratio 0.33."]}, "run_times": {"this_calculation": ["The learned potential PET-OMat, finite-difference Hessian to precondition DFT's relaxation, 7 runs (14 atoms): 11 to 13 s each on 4 vCPUs (Intel Xeon), summing to 82 s.", "VASP, LAK relaxation in a fixed cell for the elastic constants, 3 runs (14 atoms, 5×5×5 k-mesh, spin-polarised): from 14 min (4 steps) to 34 min (6 steps) on 16 vCPUs (AMD EPYC), summing to 78 min.", "VASP, LAK relaxation in a fixed cell for the elastic constants, 4 runs (14 atoms, 5×5×5 k-mesh, spin-polarised): from 11 min to 17 min (both of those: 5 steps) on 32 vCPUs, summing to 57 min.", "Together these used 51 vCPU-hours."]}}